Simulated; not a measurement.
{"formula": "ZrFe12", "space_group": "I4/mmm", "property": "electric field gradients and quadrupole couplings", "method": {"name": "r²SCAN", "program": "dft", "known_error": "In our tests on 74 crystals, none a known magnet or with a U, 83 quadrupole couplings lay typically 10% from the measured ones, but small ones can be far off, and in four salts with nearly degenerate d orbitals Fe's Mössbauer splittings were mostly 1.6 to 3 times too large."}, "notes": ["The gradients are for atoms at rest. Vzz is the tensor's principal value of largest size. A coupling is the size of eQVzz/h, for the isotope's tabulated quadrupole moment Q (Stone, IAEA, INDC(NDS)-0833, 2021). A site's number counts its element's sites in the structure's order.", "The gradients are those of the magnetic state, whose order, uneven filling of the orbitals or slight distortion can give a site a gradient or an asymmetry that the structure's symmetry forbids. Where it makes a site's atoms differ, the largest is given. An NQR line leaves out the hyperfine field of that order, which would split it.", "The remaining notes are on the crystal's structure and ground state.", "r²SCAN puts the magnetic metals Cr, Fe and Co too low in energy beside many of their compounds, so one that has been made can seem unstable, most of all where that element is among its competing phases.", "r²SCAN can give a metal moments that are too large, or that the real one lacks, and can choose the wrong order."], "caution": "Some of these results are doubtful; see the notes after them.", "structure": {"cell": {"a": 8.355, "c": 4.761}, "sites": [["Zr", "2a", 0, 0, 0], ["Fe", "8f", 0.25, 0.25, 0.25], ["Fe", "8i", 0.3572, 0, 0], ["Fe", "8j", 0.2837, 0.5, 0]], "relaxed_in": "r²SCAN", "starting_structure": "a guess, made by putting other elements into a known structure and scaling its cell"}, "values": {"sites": {"Zr": {"Vzz_1e21_V_per_m2": -2.77, "asymmetry": 0.0, "Vzz_axis": "along c", "isotope": "91Zr", "quadrupole_coupling_size_MHz": 11.8, "highest_NQR_line_MHz": 3.53}, "Fe1": {"Vzz_1e21_V_per_m2": 3.93, "asymmetry": 0.99}, "Fe2": {"Vzz_1e21_V_per_m2": 2.3, "asymmetry": 0.11}, "Fe3": {"Vzz_1e21_V_per_m2": -5.53, "asymmetry": 0.71}}}, "ground_state": {"method": "r²SCAN", "program": "dft", "energy_above_hull_meV_per_atom": 51, "magnetic_order": "ferrimagnetic"}, "notes_on_the_results": {"notes": ["At Fe1, Fe2 and Fe3, a coarser mesh of k-points may change the gradient by up to a quarter, or by 0.04 × 10²¹ V/m² where it is small.", "Where the asymmetry is near 1, Vzz's sign and axis say little."]}, "run_times": {"this_property": ["r²SCAN single point with electric field gradients, 2 runs (13 atoms, spin-polarised): 30 s (648 k-points) and 73 s (1,215 k-points) on 16 vCPUs."]}}